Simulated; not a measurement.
{"formula": "RbCr(SO4)2", "space_group": "P-3", "property": "band gap", "method": {"name": "HSE06, without phonons or spin–orbit coupling", "program": "dft", "known_error": "In our tests on 44 magnetic insulators of 3d metals, HSE06 missed the measured gap, mostly an edge of absorption, by 0.7 eV on average, and was usually too wide."}, "notes": ["The least direct gap is taken within one spin.", "HSE06's band edges were sought on its k-mesh, at points where the ground state's bands lie at or near their edges, and where its own levels pointed to a narrower gap. So a place that symmetry doesn't fix is usually taken from those bands, and is only rough.", "Excitations within a partly filled d shell can absorb light far below this gap.", "Coordinates of k are in the reciprocal axes of the conventional cell.", "The remaining notes are on the crystal's structure and ground state.", "r²SCAN+U can choose the wrong magnetic order, or give one to a crystal that really has none."], "caution": "The crystal's structure or ground state is in some doubt; see the notes after the results.", "structure": {"cell": {"a": 4.8, "c": 8.377}, "sites": [["Rb", "1a", 0, 0, 0], ["Cr", "1b", 0, 0, 0.5], ["S", "2d", "1/3", "2/3", 0.3], ["O", "2d", "1/3", "2/3", 0.1268], ["O", "6g", 0.0626, 0.3569, 0.3592]], "relaxed_in": "r²SCAN+U (U = 1 eV on Cr)", "starting_structure": "a calculated one from the Open Quantum Materials Database"}, "values": {"band_gap_eV": 5.01, "gap_type": "indirect, but nearly direct", "valence_top_at": "L", "conduction_bottom_at": "near k = (0.25, −0.12, 0.38)", "least_direct_gap_eV": 5.04, "least_direct_gap_at": "L", "sizes_of_the_largest_moments_within_atomic_spheres_μB": {"Cr": 2.47}}, "ground_state": {"method": "r²SCAN+U", "program": "dft", "energy_above_hull_meV_per_atom": 0, "band_gap_eV": 3.44, "magnetic_order": "ferromagnetic", "kind_of_order_is_decided_in_this_method": false}, "notes_on_the_results": {"notes": ["Both edges belong to the majority spin.", "The remaining notes are on the crystal's structure and ground state.", "The magnetic order is undecided, since the lowest states are too close to rank with confidence."]}, "run_times": {"this_property": ["HSE06 single point with band energies (12 atoms, 36 k-points, bands at 4 k-points, spin-polarised): 13 s on 16 vCPUs (AMD EPYC)."]}}